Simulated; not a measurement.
{"formula": "Mg3HfZn4", "space_group": "I4/mmm", "property": "orbital make-up of the electronic states", "method": {"name": "r²SCAN, with Löwdin's projections of the states", "program": "our DFT code", "known_error": "In our tests on 61 crystals, our DFT code and VASP agreed within 0.05 eV on a centre and 1 point on a share nine times in ten, but another choice of orbitals often changes a share by 10 to 60% of itself, and typically moves a centre by 0.1 eV, or by 0.3 for an early metal's d and 0.7 for a metal's p."}, "notes": ["Our DFT code projects the states on free atoms' orbitals, made orthogonal by Löwdin's method, and our own script averages over energy, so counts and shares are approximate.", "A shell's centre is the mean energy of the middle 80% of its filled states, over all its element's atoms, and its marks are the means around their 10% and 90% points. Its count includes its share of the bonds, so a formally empty shell has one too.", "In our tests against measurement (in arXiv:1505.05245 and arXiv:2007.11150), r²SCAN put the d states of Zn and Cd 1.6 to 3.2 eV too high.", "Energies are from the Fermi level, and states are counted down to −17 eV. A shell may have gaps between its marks, so its centre is a mean and needn't be a level. Weight in a distant band can pull a mark far out, and the centre too.", "Densities of states are of both spins, and are converged to about 5%, except beside narrow peaks and in dips. Those at the Fermi level are averaged over about 0.1 eV, so beside a steep edge they take in its tail.", "These states are calculated without spin–orbit coupling, which would split Hf 5d."], "caution": "Some of these results are doubtful; see the notes after them.", "structure": {"cell": {"a": 4.434, "c": 14.078}, "sites": [["Mg", "2a", 0, 0, 0], ["Mg", "4e", 0, 0, 0.2572], ["Hf", "2b", 0, 0, 0.5], ["Zn", "8g", 0, 0.5, 0.1242]], "relaxed_in": "r²SCAN", "starting_structure": "a calculated one from the Alexandria database"}, "values": {"filled_shells": {"Hf 5d": {"electrons_per_atom": 4.2, "centre_eV": -1.88, "lower_mark_eV": -5.3, "upper_mark_eV": -0.3}, "Zn 3d": {"electrons_per_atom": 10.0, "centre_eV": -7.47, "lower_mark_eV": -7.7, "upper_mark_eV": -7.3}}, "states_at_the_fermi_level_per_eV_per_atom": 0.34, "mean_states_per_eV_per_atom_in_ranges_from_the_fermi_level": {"−1.5 to 0 eV": 0.45, "−0.3 to 0 eV": 0.42, "0 to 0.3 eV": 0.27, "0 to 1.5 eV": 0.32}, "shares_at_the_fermi_level_percent": {"Hf 5d": 43, "Zn 3d": 1, "the rest": 56}, "states_at_the_fermi_level_per_eV_per_atom_of_its_element": {"Hf 5d": 1.15, "Zn 3d": 0.01}}, "ground_state": {"method": "r²SCAN", "program": "our DFT code", "energy_above_hull_meV_per_atom": 60, "magnetic_order": "none"}, "notes_on_the_results": {"notes": ["Within 1.5 eV of the Fermi level the density of states, per eV and atom and averaged over about 0.1 eV, is highest (0.50) at −0.35 eV. Within 1.5 eV of the Fermi level it is lowest (0.25) at +0.75 eV.", "The rest of the states lies in shells that aren't named, such as most elements' outer s, or in no orbital, as between the atoms. At the Fermi level it is so large that the named shells are a poor description. Most metals' empty p shells aren't projected on, so their neighbours' counts and shares take in part of that weight."]}, "run_times": {"this_property": ["Our DFT code, r²SCAN single point with density of states (8 atoms, 9×9×9 k-mesh, 16×16×16 k-mesh for the density of states): 16 s on 16 vCPUs (AMD EPYC)."]}}